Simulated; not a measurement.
{"formula": "Sr2AgZn", "space_group": "Amm2", "property": "orbital make-up of the electronic states", "method": {"name": "r²SCAN, with Löwdin's projections of the states", "program": "our DFT code", "known_error": "In our tests on 61 crystals, our DFT code and VASP agreed within 0.05 eV on a centre and 1 point on a share nine times in ten, but another choice of orbitals often changes a share by 10 to 60% of itself, and typically moves a centre by 0.1 eV, or by 0.3 for an early metal's d and 0.7 for a metal's p."}, "notes": ["Our DFT code projects the states on free atoms' orbitals, made orthogonal by Löwdin's method, and our own script averages over energy, so counts and shares are approximate.", "A shell's centre is the mean energy of the middle 80% of its filled states, over all its element's atoms, and its marks are the means around their 10% and 90% points. Its count includes its share of the bonds, so a formally empty shell has one too.", "In our tests against measurement (in arXiv:1505.05245 and arXiv:2007.11150), r²SCAN put the d states of Zn and Cd 1.6 to 3.2 eV too high.", "Energies are from the Fermi level, and states are counted down to −12 eV, or −17 for Zn 3d. A shell may have gaps between its marks, so its centre is a mean and needn't be a level. Weight in a distant band can pull a mark far out, and the centre too.", "Densities of states are of both spins, and are converged to about 5%, except beside narrow peaks and in dips. Those at the Fermi level are averaged over about 0.1 eV, so beside a steep edge they take in its tail.", "The empty d shell of Sr is projected on for the shares, and not for the counts.", "The d shell of Sr is wide enough to take in part of the neighbours' states, so its weight at the Fermi level can be too high."], "caution": "Some of these results are doubtful; see the notes after them.", "structure": {"cell": {"a": 4.633, "b": 4.573, "c": 11.939}, "sites": [["Sr", "2a", 0, 0, 0], ["Sr", "2b", 0.5, 0, 0.2839], ["Ag", "2a", 0, 0, 0.7014], ["Zn", "2b", 0.5, 0, 0.5807]], "relaxed_in": "r²SCAN", "starting_structure": "a calculated one from the Open Quantum Materials Database"}, "values": {"filled_shells": {"Ag 4d": {"electrons_per_atom": 9.9, "centre_eV": -5.09, "lower_mark_eV": -5.4, "upper_mark_eV": -4.8}, "Zn 3d": {"electrons_per_atom": 10.0, "centre_eV": -7.42, "lower_mark_eV": -7.5, "upper_mark_eV": -7.4}}, "states_at_the_fermi_level_per_eV_per_atom": 0.67, "mean_states_per_eV_per_atom_in_ranges_from_the_fermi_level": {"−1.5 to 0 eV": 0.47, "−0.3 to 0 eV": 0.66, "0 to 0.3 eV": 0.72, "0 to 1.5 eV": 0.94}, "shares_at_the_fermi_level_percent": {"Sr 4d": 56, "Ag 4d": 1, "the rest": 43}, "states_at_the_fermi_level_per_eV_per_atom_of_its_element": {"Sr 4d": 0.75, "Ag 4d": 0.027, "Zn 3d": 0.005}}, "ground_state": {"method": "r²SCAN", "program": "our DFT code", "energy_above_hull_meV_per_atom": 3, "magnetic_order": "none"}, "notes_on_the_results": {"notes": ["Within 1.5 eV of the Fermi level the density of states, per eV and atom and averaged over about 0.1 eV, is highest (1.16) at +1.00 eV. Within 1.5 eV of the Fermi level it is lowest (0.21) at the lower end of that range.", "The rest of the states lies in shells that aren't named, such as most elements' outer s, or in no orbital, as between the atoms. At the Fermi level it is so large that the named shells are a poor description. Most metals' empty p shells aren't projected on, so their neighbours' counts and shares take in part of that weight."]}, "run_times": {"this_property": ["Our DFT code, r²SCAN single point with density of states, 2 runs (4 atoms, 8×8×8 k-mesh, 3,150-point k-mesh for the density of states): 28 s each on 16 vCPUs (AMD EPYC).", "Of these, the runs added for the analysis of the shells (methods run: r²SCAN) used 7.5 vCPU-minutes.", "Of these, the runs added for the analysis of the Fermi level (methods run: r²SCAN) used 7.5 vCPU-minutes.", "A calculation may also rest on runs that weren't added for it."]}}